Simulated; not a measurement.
{"formula": "AgGaTe2", "space_group": "I-42d", "property": "sound speeds, the Debye temperature, and rough estimates of the thermal conductivity", "method": {"name": "Christoffel's equation for sound, starting from the crystal as relaxed in BLYP", "program": "dft", "run_in": "BLYP", "by_quantity": ["Debye temperature, longitudinal speed of sound, transverse speed of sound: BLYP, from the elastic constants"], "in_general": "The elastic constants, from strained cells in the ground state's own method, give the speeds and the Debye temperature. Cahill's model gives the conductivity of a glass, and Slack's formula a rough one for the crystal, with no scattering calculated and the anharmonicity guessed from Poisson's ratio. In our test on 51 measured crystals, with r²SCAN's elastic constants, Slack's was typically off by a factor of 2.6, either way. The ground state's own program gives the stresses. Our own scripts fit the elastic constants to them, and apply the published formulas."}, "values": {"longitudinal_sound_speed_of_a_polycrystal_in_km/s": 3.17, "shear_sound_speed_of_a_polycrystal_in_km/s": 1.72, "Debye_mean_of_the_sound_speeds_in_km/s": 1.9, "highest_sound_speed_in_any_direction_in_km/s": 3.38, "lowest_sound_speed_in_any_direction_in_km/s": 1.36, "acoustic_impedance_of_a_polycrystal_in_MRayl": 16.7, "Debye_temperature_from_the_elastic_constants_in_K": 175, "least_lattice_thermal_conductivity_at_300_K_by_Cahill's_model_in_W/(m_K)": 0.34, "lattice_thermal_conductivity_at_300_K_by_Slack's_formula_in_W/(m_K)": 1.6}, "structure": {"cell": {"a": 6.567, "c": 12.639}, "sites": [["Ag", "4a", 0, 0, 0], ["Ga", "4b", 0, 0, 0.5], ["Te", "8d", 0.268, 0.25, 0.125]], "relaxed_in": "BLYP", "starting_structure": "a measured one from the Crystallography Open Database"}, "notes_on_the_results": {"notes": ["Sound, from the elastic constants by the DFT code's BLYP: in a polycrystal 3.17 km/s lengthwise and 1.72 in shear, from a bulk modulus of 32.2 GPa, a shear modulus of 15.6 GPa and a density of 5.27 g/cm³. Its acoustic impedance is 16.7 MRayl.", "The three waves' speeds in km/s are 2.97, 2.01 and 1.98 along a; 2.89, 2.01 and 2.01 along c. Over all directions they range from 1.36 to 3.38.", "Debye temperature: 175 K, from a mean speed of 1.90 km/s, which is over the single crystal's directions and weights the slowest waves most.", "Cahill's model gives 0.34 W/(m K) at 300 K for the conductivity that its lattice would have as a glass, which is roughly the least that it could have.", "Slack's formula gives 1.6 W/(m K) at 300 K, for 8 atoms in the primitive cell and a Grüneisen parameter of 1.72, which is only guessed from Poisson's ratio, 0.29. No scattering of phonons was calculated."]}, "run_times": {"this_calculation": ["BLYP relaxation in a fixed cell for the elastic constants, 4 runs (8 atoms, 11×11×11 k-mesh): from 50 s (4 steps) to 1.9 min (5 steps) on 16 vCPUs (AMD EPYC), summing to 6.5 min."]}}